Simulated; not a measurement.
{"title": "The residual resistivity of Ir (fcc) with Mo on sites of Ir, 2.9 for each 100 of all its sites", "composition, at.%": {"Ir": 97.1, "Mo": 2.9}, "the perfect crystal": "Ir (fcc), Fm-3m (225)", "series": ["The residual resistivity of Ir (fcc) with Mo on sites of Ir", "The residual resistivity of Ir (fcc) with defects, about 3 for each 100 of all the crystal's sites", "The residual resistivity of metals with Mo on sites of the host, about 3 for each 100 of all the crystal's sites"], "method": "The Kubo–Greenwood formula, summed by our own script on the levels and velocities of plane-wave PAW DFT in VASP 6.6.1, in r²SCAN, PBEsol and LDA, all on structures that PBEsol relaxed at 400 eV on 2×2×2 k-points. Each method has one self-consistent run on each cell, on 8 other inequivalent k-points, at 400 eV, with a Gaussian smearing of 0.1 eV and the PBE PAW datasets Mo and Ir. The runs have no spin, and no moments were tried. A periodic cell conducts perfectly by itself, so each one's conductivity, as a mean over directions, was summed with an added scattering rate η of 0.1 to 0.5 eV (a Lorentzian's half width), and fitted to 1/(ρ + aη) + cη. The result is the cells' mean ρ, and the extrapolation is our own. The atoms are at rest, so it leaves out phonons, as well as grain boundaries, surfaces, spin–orbit coupling and localisation beyond the cell.", "structures found by": "Three supercells of different shapes each had 208 Ir sites. In each, 6 random Ir atoms were replaced by Mo. Each cell was shaken and relaxed on the learned potential PET-MAD, and PBEsol then relaxed its atoms and its cell. The disorder is frozen in, and wasn't annealed. We didn't calculate whether the crystal would hold so much, or would hold it in this form, so a real film may instead have other defects, clusters or a second phase.", "our tests": "We compared about 680 of our results with about 3 defects for each 100 sites, in PBEsol, with the dilute limit by another method and program, which they needn't match exactly. In hosts with ample carriers, about 530 defects with no spin gave a median of 0.99 times that limit, with four fifths between 0.78 and 1.22 times, and all between 0.3 and 2.5. Another 70 weak scatterers, whose limit is under 5 µΩ·cm, gave 0.8 to 2.3 times, and 34 that were run with spin 0.2 to 1.9. In semimetals and other hosts with few carriers, 46 gave 0.1 to 3.3 times. That leaves out the cases that we call unresolved and ten whose guests lay in another place, and no larger amount was compared. The functionals share these errors, so their spread is no bound on them.", "lab check": "This method narrowly passed its lab check on crystals. r²SCAN (or PBEsol, for three with moments) was off by a factor of 1.32 on average, where our limit for passing is 1.35, against the measured residual resistivities of 21 crystals with 2 to 26% of vacancies or solutes. It gave 0.6 to 1.3 times the measured value, but 3.5 times for one nitride whose perfect crystal is unstable. It put in the right order all ten pairs that differ only in amount, and whose measured values differ by over 20%. None had interstitials or exchanged atoms, and none was of NiAl, TiN, Ru, Mo, Rh or Ir.", "doubts": ["Spin–orbit coupling, which these values lack, raised the resistivity of a lone defect of their sort by 25% in our other runs."], "results": {"r²SCAN": {"the residual resistivity, in µΩ·cm": 5.5, "the same from each cell alone, µΩ·cm": [5.1, 6.1, 5.3], "the same from η of 0.2 to 0.6 eV, µΩ·cm": 6.1, "the same for the perfect crystal, which should give zero, µΩ·cm": 0.1, "states at the Fermi level, per eV and atom": 0.83, "the perfect crystal's states there": 0.81}, "PBEsol": {"the residual resistivity, in µΩ·cm": 5.0, "the same from each cell alone, µΩ·cm": [4.7, 5.6, 4.9], "the same from η of 0.2 to 0.6 eV, µΩ·cm": 5.5, "the same for the perfect crystal, which should give zero, µΩ·cm": 0.1, "states at the Fermi level, per eV and atom": 0.88, "the perfect crystal's states there": 0.84}, "LDA": {"the residual resistivity, in µΩ·cm": 5.1, "the same from each cell alone, µΩ·cm": [4.7, 5.6, 4.9], "the same from η of 0.2 to 0.6 eV, µΩ·cm": 5.6, "the same for the perfect crystal, which should give zero, µΩ·cm": 0.1, "states at the Fermi level, per eV and atom": 0.87, "the perfect crystal's states there": 0.84}}, "the methods' range, as % of their mean": 10, "the resistivity over the number of defects for each 100 of all the sites, µΩ·cm": {"r²SCAN": 1.9, "PBEsol": 1.7, "LDA": 1.8}, "each element's rough share of the states at the Fermi level within the atoms' spheres, in r²SCAN, %": {"Ir": 98, "Mo": 2}, "the relaxed cells, in PBEsol": {"density, g/cm³": 22.3, "the perfect crystal's density, g/cm³": 22.6, "swelling over the perfect crystal with as many sites, % by volume (unsure by 0.5 points or more)": 0.2, "the largest principal strain of any cell against the perfect crystal, at equal volumes, % (unsure by up to 2 points)": 0.1, "rms move of the atoms from their sites, Å": 0.02, "shortest and typical distance from an atom of the first element to the nearest of the second, Å": {"Mo–Mo": [2.79, 4.5], "Mo–Ir": [2.65, 2.68], "Ir–Ir": [2.67, 2.7]}}, "the first cell": {"vectors, Å": [[3.842, -9.594, 9.596], [3.836, -7.677, -11.514], [13.429, 5.753, 0.004]], "atoms, Å": [["Mo", 15.34, -0.01, -3.84], ["Mo", 11.52, -7.67, 7.67], ["Mo", 3.83, -1.96, -1.94], ["Mo", 11.53, 1.92, 1.94], ["Mo", 3.84, 0.05, 0.0], ["Mo", 3.83, -1.95, 1.94], ["Ir", 17.25, -3.85, -9.58], ["Ir", 17.26, -5.76, -7.69], ["Ir", 17.27, -7.67, -5.76], ["Ir", 15.35, -11.52, -3.83], ["Ir", 17.27, -9.6, -3.83], ["Ir", 19.18, -7.68, -3.83], ["Ir", 15.37, -13.43, -1.93], ["Ir", 17.28, -11.52, -1.92], ["Ir", 19.19, -9.6, -1.91], ["Ir", 11.52, -5.75, -9.59], ["Ir", 13.44, -3.85, -9.59], ["Ir", 15.35, -1.93, -9.59], ["Ir", 9.59, -9.59, -7.68], ["Ir", 11.52, -7.68, -7.67], ["Ir", 13.44, -5.76, -7.68], ["Ir", 15.35, -3.86, -7.69], ["Ir", 9.59, -11.52, -5.76], ["Ir", 11.53, -9.6, -5.74], ["Ir", 13.43, -7.68, -5.76], ["Ir", 15.35, -5.76, -5.75], ["Ir", 17.25, -3.84, -5.74], ["Ir", 9.6, -13.44, -3.84], ["Ir", 11.5, -11.5, -3.83], ["Ir", 13.43, -9.6, -3.83], ["Ir", 15.35, -7.68, -3.84], ["Ir", 17.27, -5.76, -3.84], ["Ir", 9.59, -15.36, -1.92], ["Ir", 11.52, -13.43, -1.92], ["Ir", 13.43, -11.52, -1.92], ["Ir", 15.35, -9.6, -1.92], ["Ir", 17.27, -7.68, -1.91], ["Ir", 15.34, -11.49, 0.02], ["Ir", 17.27, -9.6, 0.01], ["Ir", 19.18, -7.68, 0.02], ["Ir", 5.79, -7.68, -9.61], ["Ir", 7.67, -5.77, -9.59], ["Ir", 9.6, -3.84, -9.6], ["Ir", 5.75, -9.59, -7.69], ["Ir", 7.68, -7.69, -7.68], ["Ir", 9.59, -5.76, -7.68], ["Ir", 11.51, -3.84, -7.68], ["Ir", 13.43, -1.92, -7.67], ["Ir", 15.34, -0.01, -7.67], ["Ir", 5.77, -11.52, -5.75], ["Ir", 7.67, -9.6, -5.76], ["Ir", 9.59, -7.68, -5.76], ["Ir", 11.5, -5.76, -5.74], ["Ir", 13.43, -3.84, -5.76], ["Ir", 15.35, -1.9, -5.73], ["Ir", 7.68, -11.51, -3.84], ["Ir", 9.59, -9.6, -3.84], ["Ir", 11.51, -7.68, -3.83], ["Ir", 13.43, -5.76, -3.84], ["Ir", 15.35, -3.84, -3.84], ["Ir", 7.66, -13.41, -1.92], ["Ir", 9.59, -11.52, -1.92], ["Ir", 11.51, -9.59, -1.91], ["Ir", 13.43, -7.68, -1.92], ["Ir", 15.35, -5.76, -1.92], ["Ir", 17.27, -3.84, -1.92], ["Ir", 7.67, -15.34, 0.01], ["Ir", 9.59, -13.43, 0.0], ["Ir", 11.51, -11.52, 0.0], ["Ir", 13.43, -9.6, 0.0], ["Ir", 15.35, -7.68, 0.0], ["Ir", 17.27, -5.76, 0.0], ["Ir", 13.44, -11.52, 1.92], ["Ir", 15.34, -9.59, 1.91], ["Ir", 17.27, -7.68, 1.92], ["Ir", 3.83, -7.68, -7.66], ["Ir", 5.77, -5.76, -7.69], ["Ir", 7.67, -3.83, -7.67], ["Ir", 5.75, -7.68, -5.76], ["Ir", 7.67, -5.75, -5.74], ["Ir", 9.6, -3.84, -5.76], ["Ir", 11.51, -1.92, -5.75], ["Ir", 13.44, 0.0, -5.74], ["Ir", 5.77, -9.61, -3.84], ["Ir", 7.68, -7.68, -3.84], ["Ir", 9.59, -5.76, -3.84], ["Ir", 11.5, -3.86, -3.84], ["Ir", 13.44, -1.91, -3.84], ["Ir", 5.75, -11.51, -1.92], ["Ir", 7.68, -9.6, -1.92], ["Ir", 9.6, -7.68, -1.92], ["Ir", 11.52, -5.76, -1.92], ["Ir", 13.44, -3.84, -1.92], ["Ir", 15.34, -1.9, -1.92], ["Ir", 7.67, -11.51, 0.01], ["Ir", 9.6, -9.6, 0.0], ["Ir", 11.51, -7.68, 0.0], ["Ir", 13.44, -5.76, 0.0], ["Ir", 15.35, -3.85, 0.01], ["Ir", 7.68, -13.44, 1.93], ["Ir", 9.59, -11.52, 1.93], ["Ir", 11.51, -9.59, 1.93], ["Ir", 13.43, -7.67, 1.93], ["Ir", 15.35, -5.76, 1.92], ["Ir", 17.27, -3.84, 1.92], ["Ir", 13.44, -9.59, 3.84], ["Ir", 15.36, -7.68, 3.83], ["Ir", 17.26, -5.76, 3.83], ["Ir", 3.83, -5.77, -5.76], ["Ir", 5.75, -3.84, -5.75], ["Ir", 7.69, -1.93, -5.78], ["Ir", 3.83, -7.66, -3.83], ["Ir", 5.76, -5.75, -3.84], ["Ir", 7.67, -3.84, -3.83], ["Ir", 9.59, -1.92, -3.84], ["Ir", 11.51, 0.0, -3.83], ["Ir", 13.44, 1.91, -3.83], ["Ir", 5.76, -7.67, -1.92], ["Ir", 7.69, -5.78, -1.92], ["Ir", 9.59, -3.84, -1.91], ["Ir", 11.52, -1.95, -1.93], ["Ir", 13.42, -0.02, -1.92], ["Ir", 5.76, -9.59, 0.0], ["Ir", 7.68, -7.68, 0.0], ["Ir", 9.6, -5.76, 0.0], ["Ir", 11.51, -3.84, 0.0], ["Ir", 13.43, -1.92, 0.0], ["Ir", 15.35, 0.0, 0.0], ["Ir", 5.76, -11.49, 1.91], ["Ir", 7.68, -9.59, 1.92], ["Ir", 9.6, -7.68, 1.92], ["Ir", 11.52, -5.76, 1.92], ["Ir", 13.43, -3.84, 1.92], ["Ir", 15.36, -1.93, 1.92], ["Ir", 7.68, -11.51, 3.84], ["Ir", 9.6, -9.59, 3.85], ["Ir", 11.51, -7.68, 3.84], ["Ir", 13.43, -5.76, 3.85], ["Ir", 15.35, -3.84, 3.84], ["Ir", 13.43, -7.68, 5.77], ["Ir", 15.34, -5.74, 5.77], ["Ir", 17.26, -3.84, 5.74], ["Ir", 15.35, 1.91, -5.74], ["Ir", 3.83, -3.84, -3.83], ["Ir", 5.77, -1.9, -3.82], ["Ir", 7.68, 0.01, -3.84], ["Ir", 3.83, -5.77, -1.94], ["Ir", 5.75, -3.83, -1.91], ["Ir", 7.69, -1.92, -1.93], ["Ir", 9.58, 0.01, -1.91], ["Ir", 11.51, 1.91, -1.92], ["Ir", 13.41, 3.84, -1.93], ["Ir", 3.84, -7.67, -0.01], ["Ir", 5.77, -5.75, 0.01], ["Ir", 7.68, -3.85, 0.0], ["Ir", 9.58, -1.92, 0.0], ["Ir", 11.49, 0.0, 0.03], ["Ir", 13.41, 1.9, 0.01], ["Ir", 5.76, -7.68, 1.92], ["Ir", 7.69, -5.77, 1.92], ["Ir", 9.6, -3.84, 1.92], ["Ir", 11.51, -1.92, 1.92], ["Ir", 13.41, -0.01, 1.91], ["Ir", 5.76, -9.6, 3.85], ["Ir", 7.66, -7.67, 3.82], ["Ir", 9.6, -5.76, 3.84], ["Ir", 11.51, -3.83, 3.83], ["Ir", 13.43, -1.92, 3.84], ["Ir", 15.35, 0.0, 3.84], ["Ir", 5.76, -11.51, 5.77], ["Ir", 7.68, -9.61, 5.77], ["Ir", 9.61, -7.68, 5.77], ["Ir", 11.52, -5.77, 5.77], ["Ir", 13.43, -3.84, 5.76], ["Ir", 15.35, -1.92, 5.75], ["Ir", 13.43, -5.77, 7.68], ["Ir", 15.37, -3.81, 7.67], ["Ir", 1.93, -3.83, -1.93], ["Ir", 5.75, -0.01, -1.91], ["Ir", 3.83, -3.81, -0.01], ["Ir", 5.71, -1.91, 0.0], ["Ir", 7.67, 0.0, 0.0], ["Ir", 9.59, 1.92, 0.0], ["Ir", 11.52, 3.82, 0.01], ["Ir", 3.83, -5.77, 1.93], ["Ir", 5.75, -3.83, 1.92], ["Ir", 7.67, -1.94, 1.94], ["Ir", 9.59, 0.01, 1.92], ["Ir", 3.84, -7.67, 3.84], ["Ir", 5.76, -5.75, 3.84], ["Ir", 7.68, -3.84, 3.84], ["Ir", 9.59, -1.92, 3.84], ["Ir", 11.51, 0.01, 3.83], ["Ir", 5.77, -7.68, 5.76], ["Ir", 7.68, -5.75, 5.75], ["Ir", 9.6, -3.85, 5.76], ["Ir", 11.52, -1.94, 5.77], ["Ir", 5.78, -9.61, 7.69], ["Ir", 7.68, -7.69, 7.69], ["Ir", 9.6, -5.77, 7.68], ["Ir", 1.96, -1.89, 0.01], ["Ir", 5.77, 1.91, 0.0], ["Ir", 1.92, -3.82, 1.91], ["Ir", 5.74, -0.01, 1.91], ["Ir", 3.83, -3.83, 3.82], ["Ir", 3.84, -5.77, 5.77], ["Ir", 3.83, -7.66, 7.68], ["Ir", 0.01, -0.01, 0.0]]}, "run_times": ["relaxations with the learned potential PET-MAD, and not DFT, 4 runs (208 atoms): 32 to 42 s each on 4 vCPUs (AMD EPYC).", "PBEsol relaxation, in VASP, 4 runs (208 atoms): 1,616 to 3,566 s each on 32 vCPUs (AMD EPYC, Intel Xeon).", "r²SCAN single point with optical matrix elements, in VASP, 6 runs (208 atoms): 3,081 to 9,068 s each on 32 vCPUs (AMD EPYC, Intel Xeon).", "PBEsol single point with optical matrix elements, in VASP, 6 runs (208 atoms): 2,370 to 8,277 s each on 32 vCPUs (AMD EPYC, Intel Xeon).", "LDA single point with optical matrix elements, in VASP, 6 runs (208 atoms): 1,721 to 7,438 s each on 32 vCPUs (AMD EPYC, Intel Xeon)."]}